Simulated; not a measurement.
{"material": "P6₃mc BeO(11-20) on P6₃/mmc Ti(10-10)", "what": "A dielectric film's permittivity, and the inverse capacitance of its ideal interface, calculated in r²SCAN+rVV10", "check_against_measurements": "The interface capacitance from this method failed its check against measurements, so it is only an ideal, abrupt interface's and shouldn't be taken for a real device's. On six measured capacitors it did worse than guessing, being about 60 m²/F too low for two of amorphous Al₂O₃, for which sapphire stood in, and from 7 too low to 9 too high for the others. The permittivities were far better than guessing, but also missed the bars that were set beforehand: the static one through a few crystals with soft modes, and the electronic one narrowly.", "cell": {"method": "Both lattices are from r²SCAN+rVV10 in VASP, and the electrode is strained to fit the film. This is the pair's smallest fit, whose faces needn't be those that would grow. The learned potential PET-MAD, with D3's dispersion, relaxed 32 placings and chose the endings and how the two lie. r²SCAN+rVV10 in our DFT code then relaxed the stack to 0.01 eV/Å, within any symmetry that it nearly had, and with the electrode's last 3 Å held where that potential left it. The DFT runs have no spin. It wasn't searched for unstable modes, and nothing tests whether the two would react.", "film": {"bulk_lattice_lengths_A": [2.689, 2.689, 4.366], "atoms": 128, "thickness_between_outer_atoms_A": 20.2, "plane_at_the_interface_before_relaxing": "4 Be and 4 O"}, "electrode": {"bulk_lattice_lengths_A": [2.93, 2.93, 4.638], "atoms": 24, "thickness_between_outer_atoms_A": 8.4, "plane_at_the_interface_before_relaxing": "3 Ti", "strain_in_the_plane": "+0.4% and −0.7%"}, "shortest_distance_across": "2.06 Å, from the electrode's Ti to the film's O"}, "definitions": "The permittivity is along the film's normal. For a film of thickness t, 1/C per area is t/(ε ε₀) plus this one interface's inverse capacitance, and a capacitor's other interface adds its own. t counts from where the film would begin if all its atoms had the density of its middle, and each Å by which that plane is moved into the film adds 11.29/ε m²/F. A negative value only means that the film acts thinner than t. The added oxide thickness is the same quantity in Å of SiO₂. The electrode's imperfect screening is included. A small part of that, the Fermi level's rise within its bands, was worked out from its levels outside the program. Here t counts from 0.91 Å above the electrode's highest atom. Our DFT code's own output counts t from the input's dielectric_boundary, midway between the two sides, and lacks that small part, so it prints another value.", "with_relaxed_ions": {"method": "r²SCAN+rVV10, on 6×3 k-points with 0.15 eV of Gaussian smearing. A charged sheet over the film draws in 3×10¹² electrons per cm², and the values come from a straight line through the potential's change in the film. The ions relax in its field, at 0 K, with the film free along its normal and in shear but clamped in its plane. Constant forces cancel those that the first relaxation left.", "program": "Our DFT code (PAW, 500 eV)", "known_error": "The permittivity was a median of 4% from measurements at room temperature, on 39 crystals, but four of the five measured above 30 came out 18 to 110% too high. The inverse capacitance failed its check, and in trials on about 40 stacks a thicker film, a tighter relaxation or an electrode's finer k-mesh moved it by up to 0.8 m²/F, but for one that then fell into another structure.", "errors_from_the_lines_bend_and_any_leak_alone": {"permittivity": 0.007, "inverse_capacitance_m2_per_F": 0.02}, "static_permittivity": 6.7, "inverse_interface_capacitance_m2_per_F": -1.2, "added_oxide_thickness_A": -0.4}, "with_frozen_ions": {"method": "r²SCAN+rVV10, on 6×3 k-points with 0.15 eV of Gaussian smearing. A charged sheet over the film draws in 3×10¹² electrons per cm², and the values come from a straight line through the potential's change in the film. The ions are frozen.", "program": "Our DFT code (PAW, 500 eV)", "known_error": "The permittivity was 5% too high on average, against 36 measured crystals. This inverse capacitance wasn't compared with measurements. A k-mesh twice as fine moved it by up to 0.3 m²/F on ten electrodes. VASP repeated it within 0.5 on five of the six stacks that had a value in both codes.", "errors_from_the_lines_bend_and_any_leak_alone": {"permittivity": 0.003, "inverse_capacitance_m2_per_F": 0.04}, "electronic_permittivity": 2.95, "inverse_interface_capacitance_m2_per_F": -0.9, "added_oxide_thickness_A": -0.3}, "bulk_crystal": {"method": "The dielectric response of the film's bulk crystal in r²SCAN+rVV10, along the film's normal, at 0 K and in a fixed cell", "program": "our DFT code", "known_error": "Against measurements, the electronic value was 5% too high on average (41 crystals). The static one was a median of 5% off (43), but up to 60% too high where a mode is soft, and over three times too high in rutile.", "pressure_at_this_lattice_GPa": -0.4, "static_permittivity": 6.71, "electronic_permittivity": 2.95}, "structure": {"about": "As relaxed above. The first 128 atoms are the film's.", "cell_in_the_plane_A": [[0.0, 4.657], [-8.732, 0.0]], "symbols": "Be Be O O Be Be O O Be Be O O Be Be O O Be Be O O Be Be O O Be Be O O Be Be O O Be Be O O Be Be O O Be Be O O Be Be O O Be Be O O Be Be O O Be Be O O Be Be O O Be Be O O Be Be O O Be Be O O Be Be O O Be Be O O Be Be O O Be Be O O Be Be O O Be Be O O Be Be O O Be Be O O Be Be O O Be Be O O Be Be O O Be Be O O Be Be O O Ti Ti Ti Ti Ti Ti Ti Ti Ti Ti Ti Ti Ti Ti Ti Ti Ti Ti Ti Ti Ti Ti Ti Ti", "positions_A": "-0.20 0.58 35.95; -2.39 4.02 35.95; -1.71 0.72 36.13; -3.89 3.87 36.13; -8.82 3.06 34.87; -2.27 1.54 34.87; -1.74 3.08 34.83; -3.92 1.52 34.83; -0.09 0.74 33.45; -2.27 3.85 33.45; -1.74 0.75 33.47; -3.92 3.84 33.47; -0.09 3.07 32.13; -2.27 1.52 32.13; -1.74 3.07 32.12; -3.92 1.52 32.12; -0.09 0.74 30.78; -2.27 3.85 30.78; -1.74 0.75 30.78; -3.92 3.85 30.78; -0.09 3.07 29.44; -2.27 1.52 29.44; -1.74 3.07 29.44; -3.92 1.52 29.44; -0.09 0.75 28.09; -2.27 3.85 28.09; -1.74 0.75 28.09; -3.92 3.85 28.09; -0.09 3.07 26.75; -2.27 1.52 26.75; -1.74 3.07 26.75; -3.92 1.52 26.75; -0.09 0.75 25.41; -2.27 3.85 25.41; -1.74 0.75 25.41; -3.92 3.85 25.41; -0.09 3.07 24.06; -2.27 1.52 24.06; -1.74 3.07 24.06; -3.92 1.52 24.07; -0.09 0.75 22.72; -2.27 3.85 22.72; -1.74 0.75 22.72; -3.92 3.85 22.72; -0.09 3.07 21.37; -2.27 1.52 21.37; -1.74 3.08 21.37; -3.92 1.52 21.38; -8.82 0.74 20.02; -2.27 3.85 20.02; -1.74 0.75 20.03; -3.92 3.85 20.03; -0.10 3.07 18.68; -2.27 1.53 18.69; -1.75 3.08 18.67; -3.93 1.51 18.71; -8.81 0.72 17.31; -2.27 3.88 17.29; -1.71 0.76 17.34; -3.91 3.84 17.32; -8.83 2.98 15.98; -2.28 1.61 16.06; -1.70 3.13 15.96; -3.89 1.51 16.12; -4.57 0.58 35.95; -6.75 4.02 35.95; -6.07 0.72 36.13; -8.25 3.87 36.13; -4.45 3.06 34.87; -6.64 1.54 34.87; -6.11 3.08 34.83; -8.29 1.52 34.83; -4.46 0.74 33.45; -6.64 3.85 33.45; -6.11 0.75 33.47; -8.29 3.84 33.47; -4.46 3.07 32.13; -6.64 1.52 32.13; -6.11 3.07 32.12; -8.29 1.52 32.12; -4.46 0.74 30.78; -6.64 3.85 30.78; -6.11 0.75 30.78; -8.29 3.85 30.78; -4.46 3.07 29.44; -6.64 1.52 29.44; -6.11 3.07 29.44; -8.29 1.52 29.44; -4.46 0.75 28.09; -6.64 3.85 28.09; -6.11 0.75 28.09; -8.29 3.85 28.09; -4.46 3.07 26.75; -6.64 1.52 26.75; -6.11 3.07 26.75; -8.29 1.52 26.75; -4.46 0.75 25.41; -6.64 3.85 25.41; -6.11 0.75 25.41; -8.29 3.85 25.41; -4.46 3.07 24.06; -6.64 1.52 24.07; -6.11 3.07 24.07; -8.29 1.52 24.06; -4.46 0.75 22.72; -6.64 3.85 22.73; -6.11 0.75 22.72; -8.29 3.85 22.72; -4.46 3.07 21.38; -6.64 1.53 21.38; -6.11 3.08 21.39; -8.29 1.52 21.37; -4.46 0.74 20.04; -6.64 3.86 20.05; -6.11 0.75 20.04; -8.29 3.85 20.03; -4.45 3.07 18.69; -6.65 1.54 18.70; -6.10 3.09 18.72; -8.29 1.52 18.67; -4.47 0.72 17.37; -6.66 3.88 17.41; -6.12 0.77 17.34; -8.29 3.83 17.34; -4.51 2.98 16.00; -6.66 1.63 16.02; -6.11 3.11 16.13; -8.27 1.46 15.94; -3.74 2.30 6.00; -2.28 4.62 6.82; -5.19 2.30 8.39; -3.73 4.62 9.28; -3.71 2.29 10.92; -2.32 0.01 11.88; -5.19 2.30 13.20; -3.78 0.41 14.38; -6.65 2.30 6.00; -5.19 4.62 6.82; -8.10 2.30 8.39; -6.66 4.63 9.26; -6.66 2.30 10.88; -5.21 4.63 11.75; -8.01 2.11 13.54; -6.57 4.16 14.43; -0.83 2.30 6.00; -8.10 4.62 6.82; -2.28 2.30 8.39; -0.83 4.62 9.35; -0.82 2.28 11.06; -8.06 4.57 11.87; -2.28 2.49 13.62; -0.87 0.11 14.27"}, "run_times": ["structure search with the learned potential PET-MAD and D3 (152 atoms): 421 s on 16 vCPUs (AMD EPYC).", "r²SCAN+rVV10 relaxation of the stack in our DFT code (152 atoms): 277 s on 32 vCPUs (AMD EPYC).", "r²SCAN+rVV10 gating of the stack with frozen ions in our DFT code (152 atoms): 437 s on 16 vCPUs (AMD EPYC).", "r²SCAN+rVV10 gating of the stack with relaxed ions in our DFT code (152 atoms): 1,006 s on 32 vCPUs (AMD EPYC).", "r²SCAN+rVV10 dielectric response of the bulk crystal in our DFT code (4 atoms): 13 s on 16 vCPUs (AMD EPYC)."]}